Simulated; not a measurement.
{"formula": "YMg4Pd15", "space_group": "P4/mmm", "property": "relaxed structure and formation energy", "method": {"name": "r²SCAN", "program": "dft", "known_error": "On alloys and other crystals with few anions or none in our tests, it missed measured formation enthalpies by 0.05 eV per atom and volumes by 1.5% on average. Its competing phases and elements may have used any of our builds. Put on one zero, their energies agreed within 0.13 meV per atom in nine of ten, but about one magnetic run in fifty ended in another state."}, "notes": ["A learned potential took the relaxation's first steps, and DFT finished it. No distortion of lower symmetry was looked for, except any that an order of spins or orbitals brings, so the crystal may be unstable against one.", "The hull is built from a list of measured and predicted phases of these elements, in the same method. Most of those were relaxed by a learned potential and then loosely by DFT, which in a few left the potential's cell as it was.", "In our tests the cohesive energies of 22 transition metals missed by 0.4 eV per atom on average, and a compound carries its elements' errors in proportion.", "The states at the Fermi level are averaged over about 0.1 eV.", "A label such as Mg1 counts that element's sites, in the structure's order.", "The formation energy is relative to hcp Y (ferromagnetic in r²SCAN, unlike the real metal; the moments lower that metal by about 40 meV per Y atom), hcp Mg and fcc Pd (ferromagnetic in r²SCAN, unlike the real metal; the moments lower that metal by about 10 meV per Pd atom).", "Our list of phases has no other structure of this formula, so none was compared."], "structure": {"cell": {"a": 3.998, "c": 19.538}, "sites": [["Y", "1a", 0, 0, 0], ["Mg", "2g", 0, 0, 0.2066], ["Mg", "2g", 0, 0, 0.4018], ["Pd", "1c", 0.5, 0.5, 0], ["Pd", "2e", 0, 0.5, 0.5], ["Pd", "2h", 0.5, 0.5, 0.206], ["Pd", "2h", 0.5, 0.5, 0.4026], ["Pd", "4i", 0, 0.5, 0.1078], ["Pd", "4i", 0, 0.5, 0.3044]], "relaxed_in": "r²SCAN", "before_relaxation": {"source": "a calculated one from the Alexandria database", "space_group": "P4/mmm", "cell": {"a": 4.017, "c": 19.909}, "sites": [["Y", "1a", 0, 0, 0], ["Mg", "2g", 0, 0, 0.2063], ["Mg", "2g", 0, 0, 0.4018], ["Pd", "1c", 0.5, 0.5, 0], ["Pd", "2e", 0, 0.5, 0.5], ["Pd", "2h", 0.5, 0.5, 0.2057], ["Pd", "2h", 0.5, 0.5, 0.4023], ["Pd", "4i", 0, 0.5, 0.1074], ["Pd", "4i", 0, 0.5, 0.3042]]}}, "values": {"formation_energy_eV_per_atom": -0.539, "energy_above_hull_meV_per_atom": 15, "cohesive_energy_eV_per_atom": 4.16, "band_gap_eV": 0.0, "states_at_fermi_level_per_eV_per_atom": 0.86, "unenhanced_sommerfeld_coefficient_mJ_per_K2_per_mol_of_atoms": 2.02, "density_g_per_cm3": 9.48, "volume_Å3_per_atom": 15.61, "magnetic_order": "none", "dimensions_of_bonding": 3, "is_polar": false, "nearest_neighbours_Å": {"Mg–Pd": 2.76, "Pd–Pd": 2.76, "Y–Pd": 2.83}, "neighbours": {"Y": "12 Pd (4 at 2.83 and 8 at 2.90 Å) [cuboctahedron]", "Mg1 and Mg2": "12 Pd at 2.76 to 2.83 Å [cuboctahedron]", "Pd1": "4 Y at 2.83 Å and 8 Pd at 2.90 Å [cuboctahedron]", "Pd2 and Pd3": "8 Pd at 2.76 to 2.83 Å and 4 Mg at 2.77 to 2.83 Å [cuboctahedron]", "Pd4": "8 Pd (4 at 2.76 and 4 at 2.77 Å) and 4 Mg at 2.83 Å [cuboctahedron]", "Pd5": "8 Pd (2 at 2.77, 4 at 2.83 and 2 at 2.90 Å), 2 Mg at 2.78 Å and 2 Y at 2.90 Å [cuboctahedron]", "Pd6": "4 Mg (2 at 2.76 and 2 at 2.77 Å) and 8 Pd (4 at 2.77 and 4 at 2.83 Å) [cuboctahedron]"}, "shortest_distances_of_other_pairs_Å": {"Mg–Mg": 3.82, "Y–Y": 4.0}, "lowest_mixture_of_other_formulas": [{"formula": "MgPd3", "space_group": "I4/mmm", "share_of_atoms": 0.8, "formation_energy_eV_per_atom": -0.471, "structure_is_from": "the Materials Project"}, {"formula": "YPd3", "space_group": "Pm-3m", "share_of_atoms": 0.2, "formation_energy_eV_per_atom": -0.883, "structure_is_from": "the Materials Project"}], "energy_above_that_mixture_meV_per_atom": 15}, "notes_on_the_results": {"notes": ["The relaxed crystal is itself among the listed phases, one from Alexandria.", "No lower state came from starting with parallel or opposed spins."]}, "run_times": {"relaxation_and_ground_state": ["The learned potential PET-MAD, first guess at the structure, which DFT may not use (20 atoms): 21 s on 4 vCPUs (Intel Xeon).", "r²SCAN single point, 18 runs (20 atoms): from 16 s (32 k-points, spin-polarised) to 50 s (98 k-points, spin-polarised, light settings) on 4 vCPUs, summing to 10 min.", "r²SCAN single point, 5 runs (20 atoms): from 11 s (676 k-points) to 44 s (98 k-points, spin-polarised, light settings) on 16 vCPUs, summing to 2.0 min.", "r²SCAN relaxation (20 atoms, 128 k-points, 5 steps): 17 s on 16 vCPUs (Intel Xeon).", "r²SCAN single point with band energies (20 atoms, 144 k-points, bands at 96 k-points): 13 s on 16 vCPUs (AMD EPYC).", "Together these used 82 vCPU-minutes."]}}